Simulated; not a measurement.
{"formula": "BaSi2As2", "space_group": "P4_2mc", "property": "band gap under pressure", "method": {"name": "r²SCAN+rVV10, from cells of slightly less and more volume with the shape and atoms relaxed, at 0 K", "program": "dft", "known_error": "In our tests of r²SCAN on nine mostly stiff crystals without moments, the gap's dE/d ln V was on average 1.0 eV from the measured one and its dE/dP 7 meV per GPa, though a soft crystal's error per GPa can be many times that."}, "caution": "The crystal's structure or ground state is in some doubt; see the notes after the results.", "values": {"gap_slope_with_pressure_meV_per_GPa": -33.9, "gap_slope_with_log_volume_eV": 2.01, "least_direct_gap_slope_with_log_volume_eV": 2.14, "hydrostatic_bulk_modulus_GPa": 59.4}, "structure": {"cell": {"a": 7.672, "c": 8.476}, "sites": [["Ba", "2a", 0, 0, 0], ["Ba", "2c", 0, 0.5, 0.026], ["Si", "4e", 0.163, 0.5, 0.6036], ["Si", "4e", 0.3374, 0.5, 0.3701], ["As", "8f", 0.2339, 0.2526, 0.755]], "relaxed_in": "r²SCAN+rVV10", "starting_structure": "a guess, made by putting other elements into another crystal's structure, and relaxing or resizing it with learned potentials"}, "ground_state": {"method": "r²SCAN+rVV10", "program": "dft", "energy_above_hull_meV_per_atom": 1, "band_gap_eV": 0.49, "magnetic_order": "none"}, "notes_on_the_results": {"notes": ["With 2% less and more volume (steps of 0.02 in ln V), and the shape and atoms relaxed, the pressure changes by +1.24 and −1.13 GPa, which is a bulk modulus of 59.4 GPa. Each 1% of volume changes a by 0.33% and c by 0.34%.", "The r²SCAN+rVV10 gap changes by −40 meV when squeezed and by +40 meV when stretched, so dE/d ln V is 2.01 eV and dE/dP is −33.9 meV per GPa.", "The least direct gap changes by −44 meV when squeezed and by +42 meV when stretched, so its dE/d ln V is 2.14 eV and its dE/dP is −36.0 meV per GPa.", "The remaining notes are on the crystal's structure and ground state.", "In r²SCAN+rVV10, a gap as narrow as this crystal's is often half the real one, or less."]}, "run_times": {"this_property": ["r²SCAN+rVV10 relaxation in a fixed cell, 5 runs (20 atoms, 5×5×5 k-mesh): from 19 s (1 step) to 54 s (5 steps) on 16 vCPUs (AMD EPYC), summing to 3.0 min.", "r²SCAN+rVV10 single point with band energies, 3 runs (20 atoms, 48 k-points, bands at 22 k-points): 17 to 19 s each on 16 vCPUs (AMD EPYC), summing to 53 s.", "Together these used 63 vCPU-minutes."]}}